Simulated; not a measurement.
{"title": "A matched pair for the selective deposition of Mo: Mo(PhEt)₂, with no inhibitor, on Cu(111) and on SiO₂", "precursor": "Mo(PhEt)₂ [bis(ethylbenzene)molybdenum]", "co-reactant": "H₂ [hydrogen]", "series": ["Selective deposition: Mo(PhEt)₂ [bis(ethylbenzene)molybdenum], with no inhibitor, on two surfaces. The first is each member in turn, and the second is amorphous SiO₂ with 4.1 OH per nm²", "Selective deposition: each precursor, with no inhibitor, on two surfaces. The first is bare Cu(111), and the second is amorphous SiO₂ with 4.1 OH per nm²"], "method": "Plane-wave PAW DFT, on periodic slabs. Learned potentials quenched any glass and proposed the poses and paths, and r²SCAN+rVV10 refined the lowest, so it gives the structures, bond lengths and charges. The other functionals' energies are single points on those structures, with hybrids only where the slab has a gap. A lower pose or path may exist, and only a few sorts of first reaction were searched.", "known_errors": "Such calculations failed our test of whether they predict a measured selectivity. A kinetic rule, which we fixed beforehand, turned their energies into a call of growth on one surface, on the other, or with no selectivity. It was right for 22 of 50 published cases (44%), where always saying “no selectivity” is right for 25. Of the 25 selective cases it got 6 and had 3 backwards, and it called 9 of the other 25 selective. Where all the functionals agreed it was right for 19 of 38. On 24 further cases it got 11, as does that same guess. This tests the slabs, the energies and that rule together, and says nothing of any one energy's accuracy. The simpler comparisons of rates that are given here weren't tested themselves, and neither they nor the methods' agreement should be read as a forecast of whether or where a film grows. Each surface is one small, ideal patch, which is taken to stay as it is. A rate is that of the most reactive site that was found, however scarce, so a face with few such sites can seem as reactive as one with many. Steps, grain boundaries, dirt, later reactions, the precursor's decomposition in the gas and the growth of nuclei are left out, so a ratio of first steps' rates isn't a film's selectivity. This method's transition states missed our check against measurements: r²SCAN+rVV10 put 18 of 19, mostly of small molecules on silicon and metals, lower against the gas than experiments do, and was off by 0.38 eV on average (76% of their mean size, or 3.7 decades in a rate at 250 °C), and rev-vdW-DF2 by 0.30 eV (59%). A second check judged r²SCAN+rVV10's mean errors by pass marks that we fixed beforehand. Its measurements are mostly of small molecules, and its desorptions mostly of weakly bound ones, near 200 K. The 55 free-energy barriers to desorption from metals were 22% off, mostly too high, which passes, but is no better than guessing one value for all (rev-vdW-DF2 was 30% off, mostly too low, and misses). Without Au and Ag r²SCAN+rVV10's error is 32%, which would miss. The 31 on bare oxides and graphite were 18% off, which passes (rev-vdW-DF2 was 29% off, and misses). The 20 prefactors of desorption were 1.5 decades off, mostly too high, which only just passes, but is no better than guessing one value for all. The 16 free-energy barriers to a first reaction on metals were 26% off, mostly too low, which misses (rev-vdW-DF2 was 26% off, mostly too low, and misses). The 14 free-energy barriers to a layer's decomposition on metals were 51% off, mostly too high, which misses, and is no better than guessing one value for all (rev-vdW-DF2 was 50% off, and misses). The worst was four times too high, in a perfect layer that left its fragments no free site, and 3 more layers gave no value. The 10 chances that a precursor reacts at a collision were 4.2 decades off, too high in 8, which misses, and is no better than guessing one value for all (rev-vdW-DF2 was 4.0 decades off, too high in 8, and misses). About half of those references are our estimates from the dose that saturates a face, whereas the calculation is for its best site. The 12 chances that H₂ or CH₄ reacts at a collision with a metal were 1.6 decades off, too high in 12, which passes (rev-vdW-DF2 was 1.0 decades off, too high in 10, and passes). The 43 full layers' densities were 27% off, which misses. On metals the outcome was right for 42 of 43 molecules that react on heating, and 18 of 27 that leave whole, which misses. Another 5 of its slowest cases hadn't ended. No rate was checked for a precursor of Mo, Ru or Hf, on a native oxide, or for any precursor on a layer. The SiO₂ slab isn't in its lowest form. The values here count from the slab as it was prepared, unless they say otherwise.", "definitions": "Energies are electronic ones, in eV, with no zero-point term. A binding energy, a top and a reaction energy count from the surface and the molecule apart, and are negative where they lie lower. A reaction's top is its highest saddle, or what stands in for one, and its products may lie higher still. Its barrier is that top above the whole molecule's bound state, as it's given. No barrier was searched between that state and the gas or a path's start, so the desorption barrier is taken as the binding's size. A reaction's values are those of the site where its path was followed, and its product may lie lower at another. A table of the fastest reaction's rates takes each method's own fastest at each temperature. A star marks what is bound to the surface, and ·H a molecule or ligand that has taken up a hydrogen.", "rates": {"about": "Rates are by transition-state theory, from each named method's energies on r²SCAN+rVV10's structures, with a value for each temperature. The spread is the range of the methods' logarithms. rev-vdW-DF2 and optB88-vdW are close kin, so their agreement shows little. Gases are ideal, with their translation, rigid rotation, symmetry number and spin. Calculated vibrations are r²SCAN+rVV10's harmonic ones, of the whole molecule and of the surface's light atoms that it engages. A small imaginary one counts as real, and any under 50 cm⁻¹ is raised to that. Estimated vibrations come from a rule of ours, which turns a gas's rigid motions into soft vibrations and is fitted to calculated ones, so their prefactors are only typical ones. On 919 calculated states, most of them outside that fit, it misses the free energy's thermal part by 12% on average (about 13-fold in a rate at 280 °C), and by far more with bulky ligands, so it's shifted to match a like calculated state where there is one. Where H₂ meets a precursor's fragment, the estimate for a top or an added product is instead the median of the like calculated ones, which misses those by 7% on average. Every site is taken to cover 0.2 nm², to match the calculated one, to ignore its neighbours and to trap each molecule that strikes it while it's empty. Desorption follows from that by detailed balance. “At once” marks a constant over kT/h, about 10¹³ s⁻¹, where this theory fails and no spread is given. A reaction's rate is how fast an unreacted site is converted for good, if that were its only reaction. A product can fall back until its by-product leaves, or until a further step uses it up, which is assumed to take a second. Only the time that a site spends unreacted is counted, so a rate can exceed that step's. An H atom that splits off an arriving molecule on a metal is assumed not to return. The rate includes the wait for a molecule, so it can't exceed the collisions, and methods that all reach that limit may still differ on the barrier. Tunnelling, other conformers and a weakly bound molecule's free gliding are left out, so the spread isn't the whole error. These are single steps on an ideal face, and not rates of growth.", "celsius": [150, 250, 350], "pressures_Pa": {"precursor": 10, "co-reactant": 100}}, "surfaces": {"Cu(111)": {"is": "bare Cu(111)", "work_function_eV": {"r²SCAN+rVV10": 4.94}}, "SiO₂": {"is": "amorphous SiO₂ with 4.1 OH per nm²", "note": "This is one patch of 1.5 nm² of one glass, whose sites differ from each other and from other patches'. It has strained small rings, and hollows about 5 Å deep.", "slab's_band_edges_from_the_vacuum_eV": {"r²SCAN+rVV10": {"highest_filled": -8.15, "lowest_empty": -1.93}, "HSE06-D3(BJ)": {"highest_filled": -9.09, "lowest_empty": -1.75}}}}, "precursor_on_the_clean_surfaces": {"Cu(111)": {"cell": "1.48 nm², 108 atoms before the gas, 3×3 k-points and 510 eV", "doubts": ["Some of these results are doubtful; see the notes after them."], "whole_molecule": {"held_by": "its charge, as an ion, with no bond or hydrogen bond, going by distances", "shortest_distances_Å": {"its H to the face's Cu": 2.38}, "bader_charge_of_the_bound_molecule_e": 0.41, "binding_energy_eV": {"r²SCAN+rVV10": -1.62, "rev-vdW-DF2": -1.34, "optB88-vdW": -1.58, "spread": "0.28 eV (17%)"}, "vibrations": "calculated", "desorption": {"log10_prefactor_per_second_at_250_C": 17.6, "log10_rate_constant_per_second": {"r²SCAN+rVV10": [-0.6, 2.9], "rev-vdW-DF2": [2.7, 5.6, 7.5], "optB88-vdW": [-0.2, 3.3, 5.6]}}}, "fastest_reaction_by_r²SCAN+rVV10_at_250_C": {"equation": "Mo(PhEt)₂ → Mo(PhEt)* + PhEt*", "doubts": ["Some of these results are doubtful; see the notes after them."], "sort": "scission of its Mo–PhEt bond", "lengths_at_its_top_Å": {"Mo–C, parting": 3.05}, "bader_charge_of_the_gas's_atoms_at_its_end_e": 0.46, "barrier_eV": {"r²SCAN+rVV10": 1.44, "rev-vdW-DF2": 1.56, "optB88-vdW": 1.56, "spread": "0.12 eV (8%)"}, "top_eV": {"r²SCAN+rVV10": -0.18, "rev-vdW-DF2": 0.22, "optB88-vdW": -0.01, "spread": "0.40 eV (222%)"}, "reaction_energy_eV": {"r²SCAN+rVV10": -1.61, "rev-vdW-DF2": -1.1, "optB88-vdW": -1.43, "spread": "0.51 eV (32%)"}, "vibrations": "calculated", "log10_prefactor_per_second_at_250_C": 12.8, "notes_on_the_results": {"doubts": ["One of its bonds parts where no saddle was located, so its saddle is that of another stage."]}}, "note_on_the_rates": "They take the molecule to wait as the bound ion, whose coverage isn't known. An empty site's rate, which is an upper limit, has a log10 of 0.7 at 250 °C in r²SCAN+rVV10.", "log10_rate_of_the_fastest_reaction_per_site_per_second": {"r²SCAN+rVV10": [-0.5, -0.1], "optB88-vdW": [-1.8]}, "other_reactions": [{"equation": "Mo(PhEt)₂ → MoC₈H₁₀* + C₈H₁₀*", "doubts": ["Some of these results are doubtful; see the notes after them."], "r²SCAN+rVV10": {"top_eV": -0.16, "reaction_energy_eV": -1.63}, "notes_on_the_results": {"doubts": ["Its saddle is very loose, or another motion's.", "Its reaction energy is that of a lower form of the product, to which no way was calculated."]}}, {"equation": "Mo(PhEt)₂ → C₁₆H₁₉Mo* + H*, by C–H scission", "doubts": ["Some of these results are doubtful; see the notes after them."], "r²SCAN+rVV10": {"top_eV": 0.0, "reaction_energy_eV": -1.86}, "notes_on_the_results": {"doubts": ["Its saddle is very loose, or another motion's."]}}], "notes_on_the_results": {"doubts": ["The bound molecule is an ion, with a Bader charge of +0.4 e and no bond to the face. Its periodic images repel it, so a lone one would bind more strongly."]}}, "SiO₂": {"whole_molecule": {"held_by": "no bond or hydrogen bond, going by distances", "shortest_distances_Å": {"its Mo to the face's H": 2.83}, "bader_charge_of_the_bound_molecule_e": 0.12, "binding_energy_eV": {"r²SCAN+rVV10": -1.25, "rev-vdW-DF2": -1.07, "optB88-vdW": -1.46, "HSE06-D3(BJ)": -1.32, "ωB97M-V": -1.36, "spread": "0.39 eV (31%)"}, "vibrations": "calculated", "desorption": {"log10_prefactor_per_second_at_250_C": 18.4, "log10_rate_constant_per_second": {"r²SCAN+rVV10": [5.3, 7.8, 9.5], "rev-vdW-DF2": [7.4, 9.5, 10.9], "optB88-vdW": [2.8, 5.8, 7.8], "HSE06-D3(BJ)": [4.4, 7.1, 8.9], "ωB97M-V": [4.0, 6.8, 8.6], "spread": [4.6, 3.7, 3.1]}}}, "fastest_reaction_by_r²SCAN+rVV10_at_250_C": {"equation": "O–H* + Mo(PhEt)₂ → O–Mo(PhEt)(PhEt·H)*", "doubts": ["Its top is the highest structure on the lowest way through all that DFT's search calculated, and may be no true saddle.", "Some of these results are doubtful; see the notes after them."], "sort": "addition of the face's O–H to its PhEt ligand and its Mo", "lengths_at_its_top_Å": {"O–H, parting": 2.18, "H–C, forming": 1.13, "Mo–O, forming": 3.33}, "bader_charge_of_the_gas's_atoms_at_its_end_e": 0.81, "barrier_eV": {"r²SCAN+rVV10": 1.15, "rev-vdW-DF2": 1.02, "optB88-vdW": 0.96, "HSE06-D3(BJ)": 1.23, "spread": "0.27 eV (23%)"}, "top_eV": {"r²SCAN+rVV10": -0.1, "rev-vdW-DF2": -0.05, "optB88-vdW": -0.5, "HSE06-D3(BJ)": -0.09, "spread": "0.45 eV (450%)"}, "reaction_energy_eV": {"r²SCAN+rVV10": -1.13, "rev-vdW-DF2": -1.01, "optB88-vdW": -1.49, "HSE06-D3(BJ)": -1.05, "spread": "0.48 eV (42%)"}, "vibrations": "calculated", "log10_prefactor_per_second_at_250_C": 12.7, "notes_on_the_results": {"doubts": ["An approximate top stands in for its transition state, so its rate is rough. By r²SCAN+rVV10 at 250 °C its product mostly falls back, so its rate rests on the assumed further step, and would be higher if that is quicker.", "Its reaction energy is that of a lower form of the product, to which no way was calculated."]}}, "log10_rate_of_the_fastest_reaction_per_site_per_second": {"r²SCAN+rVV10": [-3.3, -5.6, -7.2], "rev-vdW-DF2": [-4.7, -6.8, -8.2], "optB88-vdW": [-0.4, -2.2, -4.4], "HSE06-D3(BJ)": [-4.4, -6.4, -7.9], "spread": [4.3, 4.6, 3.8]}, "other_reactions": [{"equation": "Mo(PhEt)₂ → Mo(PhEt)* + PhEt", "doubts": ["Some of these results are doubtful; see the notes after them."], "r²SCAN+rVV10": {"reaction_energy_with_the_by_product_in_the_gas_eV": 1.58}, "notes_on_the_results": {"doubts": ["Its top is a constrained structure, and no saddle."]}}]}}, "co_reactant_on_the_clean_surface": {"Cu(111)": {"cell": "0.88 nm², 64 atoms before the gas, 4×4 k-points and 510 eV", "whole_molecule": {"held_by": "no bond or hydrogen bond, going by distances", "shortest_distances_Å": {"its H to the face's Cu": 2.99}, "bader_charge_of_the_bound_molecule_e": -0.01, "binding_energy_eV": {"r²SCAN+rVV10": -0.04, "rev-vdW-DF2": -0.04, "optB88-vdW": -0.06, "spread": "0.02 eV"}, "vibrations": "calculated", "desorption": {"log10_prefactor_per_second_at_250_C": 11.4, "log10_rate_constant_per_second": {"r²SCAN+rVV10": [11.9, 11.8, 11.7], "rev-vdW-DF2": [12.0, 11.9, 11.8], "optB88-vdW": [11.8, 11.7, 11.6], "spread": [0.2, 0.2, 0.2]}}}, "fastest_reaction_by_r²SCAN+rVV10_at_250_C": {"equation": "H₂ → H* + H*", "doubts": ["Some of these results are doubtful; see the notes after them."], "sort": "scission of its H–H bond", "lengths_at_its_top_Å": {"H–H, parting": 0.91}, "bader_charge_of_the_gas's_atoms_at_its_end_e": -0.6, "barrier_eV": {"r²SCAN+rVV10": 0.37, "rev-vdW-DF2": 0.57, "optB88-vdW": 0.68, "spread": "0.31 eV (84%)"}, "top_eV": {"r²SCAN+rVV10": 0.33, "rev-vdW-DF2": 0.53, "optB88-vdW": 0.62, "spread": "0.29 eV (88%)"}, "reaction_energy_eV": {"r²SCAN+rVV10": -0.73, "rev-vdW-DF2": -0.38, "optB88-vdW": -0.28, "spread": "0.45 eV (62%)"}, "vibrations": "calculated", "log10_prefactor_per_second_at_250_C": 9.6, "notes_on_the_results": {"doubts": ["By r²SCAN+rVV10 at 250 °C its H could return within a second, so its rate holds only if that H is carried off.", "Its reaction energy is that of a lower form of the product, to which no way was calculated."]}}, "log10_rate_of_the_fastest_reaction_per_site_per_second": {"r²SCAN+rVV10": [0.7, 1.4, 1.8], "rev-vdW-DF2": [-1.7, -0.6, 0.2], "optB88-vdW": [-2.8, -1.5, -0.6], "spread": [3.5, 2.9, 2.4]}}}, "comparison": {"about": "These are calculated steps on ideal slabs, and no forecast of whether or where a film grows, even where the methods agree. A rule that we built on such steps called 22 of 50 published cases of selective deposition rightly (44%), where always saying “no selectivity” gets 25. What follows comes from the same states as the rates above. The precursor's uptake is how often an empty site gains it for at least a second. Where the bound molecule stays that long, every collision is assumed to count, less any that a calculated saddle before that state turns back. Otherwise it's the collisions times the chance of its likeliest reaction that leaves its central atom there. It has a range where a product can fall back or carry that atom off, or where the whole molecule, if it ignored its neighbours, would fill most sites but leaves within a second, as the further step that uses that state up takes a second or no time. Where r²SCAN+rVV10 has a by-product leave within that second, its calculated exit is the further step, and gives no range.", "log10_of_the_precursor's_uptake_on_Cu(111)_over_that_on_SiO₂": {"r²SCAN+rVV10": ["5.9 to 7.4", "2.5 to 9.7", "1.7 to 7.1"], "rev-vdW-DF2": ["-1.2 to 8.9", "-1.0 to 3.6", "-0.8 to 5.2"], "optB88-vdW": ["0.0 to 3.2", "-3.0 to 6.3", "-2.3 to 3.6"], "spread": [7.1, 6.1, 4.0]}, "at_250_C": "By r²SCAN+rVV10, on Cu(111) the precursor is taken up by reacting (Mo(PhEt)₂ → Mo(PhEt)* + PhEt*), at about 10^1 s⁻¹, or at about 10^4 s⁻¹ if the whole molecule, which is held as an ion, perhaps only one to a cell, but leaves within a second, is used up at once. On Cu(111) that uptake is an empty site's, but if most sites hold the whole molecule as an ion, they react at about 10^-1 s⁻¹. On Cu(111) part of that reaction's way has no calculated top, so the rate may be too high. On Cu(111) that reaction may have an easier way than the one that is given, so the rate may be too low. On SiO₂ the precursor is taken up by reacting (O–H* + Mo(PhEt)₂ → O–Mo(PhEt)(PhEt·H)*), at very roughly 10^-6 s⁻¹, or at very roughly 10^-2 s⁻¹ if that product, which can fall back, is used up at once. On SiO₂ the top is approximate, so the rate is rough. On SiO₂ that reaction may have an easier way than the one that is given, so the rate may be too low. Its calculated uptake is at least tenfold faster on Cu(111) by r²SCAN+rVV10, but left undecided between the two by rev-vdW-DF2 and optB88-vdW."}, "run_times": {"about": "Measured hours of all the calculations that this pair draws on, most of which other records share. A card is a GPU.", "programs": ["dft", "dft", "PET-MAD-S 1.6.0", "dft-python", "simple-dftd3 1.7"], "r²SCAN+rVV10": {"core_hours": 4399.12, "card_hours": 1.13}, "rev-vdW-DF2": {"core_hours": 190.43}, "optB88-vdW": {"core_hours": 212.98}, "HSE06-D3(BJ)": {"core_hours": 58.28, "card_hours": 0.09}, "ωB97M-V": {"core_hours": 278.64, "card_hours": 0.13}, "searches, and other runs": {"core_hours": 475.62, "card_hours": 0.23}}}